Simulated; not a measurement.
{"property": "how strain changes a point defect's energies", "host": "C54 TiSi2", "formula": "TiSi2", "defect": "a vacancy of Si", "symbol": "v_Si", "method": "Plane-wave PAW DFT, in a supercell of 96 sites with 4×4×4 k-points, Methfessel–Paxton smearing of 0.2 eV and the defect's own symmetry, at 0 K and without vibrations, dispersion or spin–orbit coupling. It started on that site and was rattled and relaxed, and no other site was searched. PBEsol relaxed the atoms to 0.005 eV/Å without strain, and to 0.01 at each strain of the series. r²SCAN and RPBE each moved the atoms again, without strain. Each method has its own lattice and elastic constants, and its cutoff's middle is 390 eV in PBEsol, 450 eV in r²SCAN and 390 eV in RPBE. Each relaxed cell was searched for lower electronic states of that symmetry. A strained one starts from the unstrained structure and magnetic order, so another form may come lower under strain. Dipoles come from the stress less the perfect supercell's, averaged over the defect's own symmetry.", "known_error": "On about 4×4×4 k-points the main method (PBEsol, or RPBE in Fe, Co and Ni) missed 63 measured volumes of solutes and vacancies in elemental metals by just over 25% of their mean size on average, with every clear sign right, which narrowly fails a mark that was set beforehand. It was worst in iron and for both vacancies that were checked, whose contractions came out about twice the measured ones. No compound was checked. The series' departures from straight lines depend on the k-mesh, and are unsure.", "definitions": "Strain and stress are positive in tension. The conventional cell's a lies along x and its b in the plane of x and y, and tensors are listed as xx, yy, zz, yz, xz and xy. The elastic dipole is minus the formation energy's slope in the strain, with the atoms' chemical potentials fixed. The relaxation volume is that energy's slope in the pressure, where 1 Å³ is 6.24 meV/GPa. It's the crystal's change of volume at a fixed number of sites. An atom's listed neighbours are only its nearest, and may leave out bonds that are over about a tenth longer. So these volumes and the series leave out the new site that a vacancy's atom may take elsewhere, which its formation volume and enthalpy would include. Under biaxial strain the crystal is a film on the named plane with a free face, and under uniaxial stress a bar along the named direction with free sides, both by linear elasticity.", "notes": ["In this host the slopes under biaxial strain or uniaxial stress may depend on the k-mesh. In three of eight repeats on a finer k-mesh in non-cubic metals, a single defect's slope under biaxial strain or uniaxial stress moved by 12 to 17%, while its volume held."], "host_crystal": {"space_group": "Fddd", "a_b_c_Å": {"PBEsol": [4.761, 8.179, 8.499], "r²SCAN": [4.779, 8.228, 8.52], "RPBE": [4.836, 8.321, 8.611]}, "volume_per_atom_Å3": {"PBEsol": 13.79, "r²SCAN": 13.96, "RPBE": 14.44}, "bulk_modulus_GPa": {"PBEsol": 151, "r²SCAN": 147, "RPBE": 133}, "elastic_constants_in_PBEsol_GPa": {"C11": 336, "C12": 31, "C13": 87, "C22": 338, "C23": 27, "C33": 428, "C44": 76, "C55": 111, "C66": 124}}, "structure_in_PBEsol": {"point_group_within_0.04_Å": "2", "in_words": "A site of Si, which in the perfect crystal has 10 neighbours at a mean 2.65 Å, is empty, with 2 Ti at 2.51 Å, 5 Si at 2.52 to 2.70 Å and 3 Ti at 2.74 to 2.76 Å from its middle.", "nearest_atoms_Å": ["Si -1.19 0.60 -2.13", "Si 1.19 0.60 2.13", "Ti -1.17 -0.70 2.11", "Ti 1.17 -0.70 -2.11", "Si 0.00 2.58 0.00", "Si -2.32 -1.39 -0.02", "Si 2.32 -1.39 0.02", "Ti -2.39 1.31 0.00", "Ti 2.39 1.31 0.00", "Ti 0.00 -2.78 0.00"]}, "elastic_dipole_eV": {"PBEsol": [-0.1, -2.4, -0.1, 0.0, 1.6, 0.0], "r²SCAN": [0.4, -1.6, 0.7, 0.0, 1.6, 0.0], "RPBE": [0.3, -1.8, 0.2, 0.0, 1.4, 0.0]}, "relaxation_volume_Å3": {"PBEsol": -1.1, "r²SCAN": -0.4, "RPBE": -0.7}, "slopes_of_the_formation_energy": {"meV_per_%_of_biaxial_strain": {"(0 0 1)": {"PBEsol": 25, "r²SCAN": 14, "RPBE": 16}}, "meV_per_%_of_strain_under_uniaxial_stress": {"[1 0 0]": {"PBEsol": -1, "r²SCAN": -4, "RPBE": -4}}}, "agreement_of_the_methods": "Each of the defect's volumes and slopes has 3 methods. Of the 2 that aren't close to zero, they agree on every sign, and their range is a median 55% of the largest size.", "series_in_PBEsol": {"hydrostatic_pressure": {"volume_change_%": [-1.5, 0.0, 1.5], "pressure_GPa": [2.35, 0.0, -2.19], "defect": {"change_in_formation_energy_meV": [-18, 0, 12], "mean_distance_from_an_empty_site_of_Si_to_its_neighbours_Å": [2.612, 2.627, 2.643]}}, "biaxial_strain_on_(0 0 1)": {"strain_%": [-2.0, -1.0, 0.0, 1.0, 2.0], "stress_GPa": [-7.89, -3.73, 0.0, 3.33, 6.28], "volume_change_per_unit_strain": 1.73, "defect": {"change_in_formation_energy_meV": [-96, -36, 0, 14, 7], "mean_distance_from_an_empty_site_of_Si_to_its_neighbours_Å": [2.593, 2.609, 2.627, 2.646, 2.665]}}, "uniaxial_stress_along_[1 0 0]": {"strain_%": [-1.0, 0.0, 1.0], "stress_GPa": [-3.27, 0.0, 3.06], "volume_change_per_unit_strain": 0.73, "defect": {"change_in_formation_energy_meV": [-7, 0, -7], "mean_distance_from_an_empty_site_of_Si_to_its_neighbours_Å": [2.62, 2.627, 2.636]}}}, "run_times": ["PBEsol relaxation, in the DFT code (95 atoms): 12 s on 32 vCPUs (AMD EPYC).", "PBEsol relaxation and search for lower states of the perfect supercell, in the DFT code (96 atoms): 91 s on 32 vCPUs (AMD EPYC).", "PBEsol relaxation and search for lower states, in the DFT code (95 atoms): 212 s on 32 vCPUs (AMD EPYC).", "PBEsol relaxations and searches for lower states under strain of the perfect supercell, in the DFT code, 3 runs (96 atoms): 197 to 378 s each on 32 vCPUs (AMD EPYC).", "PBEsol relaxations and searches for lower states under strain, in the DFT code, 3 runs (95 atoms): 326 to 802 s each on 32 vCPUs (AMD EPYC).", "r²SCAN relaxation and search for lower states of the perfect supercell, in the DFT code (96 atoms): 160 s on 32 vCPUs (AMD EPYC).", "r²SCAN relaxation and search for lower states, in the DFT code (95 atoms): 425 s on 32 vCPUs (AMD EPYC).", "RPBE relaxation and search for lower states of the perfect supercell, in the DFT code (96 atoms): 89 s on 32 vCPUs (AMD EPYC).", "RPBE relaxation and search for lower states, in the DFT code (95 atoms): 169 s on 32 vCPUs (AMD EPYC)."]}